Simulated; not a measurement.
{"formula": "Mg2CuGa6", "space_group": "C2/m", "property": "optical response and colour of a metal", "method": {"name": "r²SCAN", "program": "dft", "known_error": "In our tests on 21 metals, its reflectance near 633 nm missed the measured one by 4 percentage points in the median, but by 19 to 28 in copper, TiN and AuAl₂, and in an earlier test by 38 in VN."}, "notes": ["The spectrum is that of independent particles, without local fields or spin–orbit coupling. The free electrons' damping isn't calculated, but taken as 0.1 eV. The transitions between bands are smeared by 0.1 eV, and their lifetimes, which would smooth peaks and dips, are left out.", "A reflectance is a flat surface's at normal incidence, and the colour is that of its mirror reflection in daylight. They and ε are means over polarisations. The film is free-standing and has that mean ε, and the sunlight is AM1.5G. The sphere is far smaller than the wavelength, and a value for a range is a mean over photon energy.", "The lowest plasmon is taken as the first energy at which ε₁ rises through zero with an ε₂ under 2, or under 5 if that zero is sharp. The strongest peak of energy loss can lie far higher. Over 8 eV ε₁ often grazes zero, so the plasmon can be many eV wide, and another zero could have counted. Its energy hasn't been tested against measurement."], "values": {"unscreened_plasma_energy_of_free_electrons_eV": 7.7, "least_unscreened_plasma_energy_over_polarisations_eV": 6.41, "polarisation_of_plasmon_and_onset": "in the direction in which the crystal conducts best", "lowest_plasmon_eV": 13.92, "interband_onset_eV": null, "reflectance_percent": {"450 nm": 77, "550 nm": 78, "633 nm": 79, "650 nm": 80}, "permittivity_at_633_nm": {"ε1": -28, "ε2": 26}, "interband_ε2": {"0.5 eV": 139, "0.75 eV": 89, "1 eV": 58, "1.25 eV": 46, "1.5 eV": 44, "2 eV": 24, "3 eV": 13, "5 eV": 3.4}, "plasmonic_quality_−ε1/ε2_at_633_nm": 1.1, "colour_CIELAB": {"L*": 91, "a*": 0, "b*": 0, "C*": 1}, "sunlight_absorbed_by_an_opaque_piece_percent": 19, "daylight_through_a_10_nm_film_percent": 13, "width_of_hyperbolic_range_eV": 0.0, "absorption_of_a_small_sphere_in_water_um2_per_um3": {"400 to 700 nm": 7.1, "700 to 1350 nm": 1.9}, "mean_interband_ε2_from_800_to_2500_nm": 68}, "structure": {"cell": {"a": 9.547, "b": 5.42, "c": 6.039, "beta": 90.28}, "sites": [["Mg", "4i", 0.3353, 0, 0.1013], ["Cu", "2a", 0, 0, 0], ["Ga", "4i", 0.1699, 0, 0.6824], ["Ga", "8j", 0.0868, 0.2551, 0.3215]], "relaxed_in": "r²SCAN", "starting_structure": "a calculated one from the Alexandria database"}, "ground_state": {"method": "r²SCAN", "program": "dft", "energy_above_hull_meV_per_atom": 81, "magnetic_order": "none"}, "notes_on_the_results": {"notes": ["The free electrons' plasma energy is 7.70 eV (8.4 along a, 8.1 along b and 6.4 along c). The plasmon is given for light polarised in the direction in which the crystal conducts best. With the transitions between bands, the lowest plasmon lies at 13.92 eV, where that polarisation's ε₁ rises through zero and ε₂, with the free electrons' part, is 0.19.", "For light polarised in the direction in which the crystal conducts best, the ε₂ of the transitions between bands is already over 1 at 0.3 eV, the lowest energy that is looked at, so no onset is given. A clear window, in which it stays under 1 just above the plasmon, is looked for only where the plasmon lies under 5 eV.", "At 633 nm, by axis, ε is −36 + 24i along a, −35 + 25i along b and −15 + 28i along c. Depending on the polarisation, the reflectance runs from 70 to 84%, a contrast of 14 points.", "The absorption of a small sphere of it in water has no strong, clear peak between 0.5 and 5 eV, but rises to 70 μm² per μm³ by 5 eV. The sphere's plasmon needs ε₁ near −3.5 and a small ε₂."]}, "run_times": {"this_property": ["r²SCAN single point with independent-particle optics (9 atoms, 384 k-points, 108 bands, k·p interpolation between the k-points): 4.2 min on 4 vCPUs (Intel Xeon)."]}}